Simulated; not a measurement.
{"material": "amorphous Ge₂₂Se₇₈", "nominal_atomic_percent": {"Ge": 22.0, "Se": 78.0}, "how_its_cells_were_made": "A learned potential (a NEP) cooled 6 melts of about 100 atoms (starting temperature 1200 K) at 0.7 K/ps, under 0.3 GPa, and another, PET-MAD, annealed them. VASP, in r²SCAN+rVV10 without spin, then relaxed each glass's atoms and volume at 0 K. The melts were cooled under a load, which was chosen to bring six trial glasses near their measured densities. So fast a quench leaves more disorder than a real glass has, and the composition may really crystallise or unmix.", "cell": "Number 4 of 5. One cell's values scatter about the glass's.", "atoms_in_the_cell": {"Ge": 22, "Se": 78}, "structure": {"method": "A learned potential's quench, last relaxed in r²SCAN+rVV10 by our DFT code.", "cubic_cell_side_angstrom": 14.442, "positions_angstrom": {"Ge": [[14.23, 3.53, 8.75], [2.3, 10.04, 11.31], [12.71, 8.91, 4.95], [4.64, 1.19, 5.61], [5.76, 7.14, 7.98], [11.8, 8.13, 8.29], [0.03, 10.59, 13.35], [12.96, 5.49, 5.94], [11.22, 4.29, 2.89], [9.18, 11.1, 12.94], [4.58, 7.52, 4.05], [3.96, 5.43, 1.31], [11.69, 8.89, 11.97], [9.8, 13.98, 6.37], [0.71, 13.86, 0.47], [5.97, 13.0, 12.78], [6.23, 4.52, 9.9], [6.72, 12.22, 1.7], [3.48, 13.54, 2.94], [12.27, 1.52, 10.7], [7.85, 2.26, 7.66], [10.02, 10.57, 6.56]], "Se": [[4.12, 1.36, 3.28], [11.06, 6.17, 7.15], [13.26, 10.47, 3.29], [13.49, 9.34, 7.14], [5.01, 7.42, 0.58], [9.76, 7.57, 12.13], [13.05, 14.05, 3.5], [5.17, 3.69, 0.23], [5.33, 12.17, 3.6], [10.35, 9.06, 4.78], [3.06, 7.73, 5.89], [2.53, 13.8, 7.91], [4.16, 13.27, 11.26], [0.98, 9.71, 2.83], [4.01, 8.87, 2.15], [13.67, 0.16, 9.32], [7.17, 7.73, 9.82], [2.28, 9.94, 13.68], [7.62, 14.35, 1.1], [7.21, 6.51, 6.17], [7.66, 5.08, 2.79], [1.68, 12.94, 4.38], [12.9, 7.68, 10.34], [9.37, 3.61, 13.39], [0.21, 11.22, 11.07], [4.56, 13.51, 6.78], [7.79, 11.27, 6.11], [7.96, 13.11, 7.59], [12.9, 1.04, 12.96], [5.86, 0.51, 14.12], [9.1, 3.18, 2.96], [3.45, 3.06, 13.15], [0.11, 0.9, 2.28], [6.86, 2.07, 5.49], [0.47, 5.25, 11.64], [1.66, 5.35, 0.77], [5.75, 11.14, 14.23], [2.32, 6.55, 12.13], [11.15, 11.17, 11.6], [13.13, 8.68, 13.84], [9.73, 1.33, 13.01], [6.4, 6.26, 11.51], [2.94, 13.09, 0.68], [8.2, 4.44, 8.54], [13.88, 1.56, 7.45], [13.52, 12.15, 0.42], [8.12, 8.98, 13.16], [12.42, 3.49, 4.82], [7.99, 12.68, 11.6], [12.43, 3.33, 1.05], [10.16, 1.69, 7.29], [9.49, 13.63, 3.98], [8.86, 6.35, 1.27], [4.23, 11.09, 10.39], [6.77, 8.2, 4.6], [2.15, 10.67, 4.66], [6.49, 1.0, 9.19], [1.57, 3.06, 0.11], [9.83, 9.38, 8.61], [8.49, 10.71, 2.17], [0.42, 5.32, 7.35], [4.26, 5.21, 3.65], [4.39, 8.99, 7.35], [13.68, 6.89, 4.18], [1.47, 3.41, 10.44], [10.86, 6.63, 2.52], [2.9, 2.52, 6.51], [6.22, 2.45, 11.04], [11.51, 4.54, 13.72], [10.03, 11.64, 0.68], [0.8, 0.5, 12.79], [11.53, 12.41, 6.86], [2.96, 1.53, 8.65], [9.97, 1.0, 10.68], [12.21, 3.78, 9.95], [10.93, 0.66, 2.91], [4.44, 5.23, 8.51], [2.66, 7.94, 10.24]]}}, "density": {"method": "The volume that VASP's r²SCAN+rVV10 gave after the learned potential's quench.", "known_error": "It was about 4% under the measured density in 32 chalcogenide glasses and films.", "g_per_cm3": 4.28}, "thermal_conductivity": {"method": "Calculated by the harmonic theory of Allen and Feldman, in r²SCAN+rVV10 without spin, by our plane-wave PAW DFT code. That relaxed the cell's atoms again at its volume, to 0.003 eV/Å, and found its force constants by perturbation theory, at 300 eV and Γ. They were interpolated to 4×4×4 wavevectors, with the long-ranged forces of the Born charges. A mode's diffusivity sums its couplings to the others by the heat flux, and we gave that sum's delta function a Gaussian's standard deviation of 0.39 meV, which is four spacings of the lower half of the modes. The modes have Bose–Einstein statistics, and the structure is frozen at every temperature. Anharmonicity, the long free paths of sound waves, any electrons' heat and a film's interfaces are left out.", "known_error": "It usually reads low, and it failed its check on changes. For about 35 chalcogenide glasses and films at room temperature, it gave a median of about 0.75 of the measured value, and 0.6 to 1.15 for eight in ten. Most bulk selenides read about 0.7, as did Ge₂Sb₂Te₅, the best-measured film, while one laboratory's films and two Te-rich glasses mostly read high. It followed the changes among bulk Ge–Ga–Se glasses, but among like tellurides it did worse than assuming none. Other temperatures are unchecked, and many such glasses soften or crystallise below 600 K.", "cautions": ["Some of these results are doubtful; see the notes after them."], "at_300_k_w_per_m_k": 0.134, "along_x_y_and_z_at_300_k_w_per_m_k": [0.135, 0.133, 0.133], "by_temperature_w_per_m_k": {"100 K": 0.12, "150 K": 0.127, "200 K": 0.131, "250 K": 0.133, "300 K": 0.134, "400 K": 0.135, "500 K": 0.135, "600 K": 0.136}, "notes_on_the_results": {"cautions": ["In this cell, some interpolated modes away from Γ are imaginary, and are left out."]}}, "dielectric_response": {"method": "Perturbation theory in r²SCAN+rVV10 by our DFT code, on one shifted k-point, with the ions' part from the harmonic modes at Γ. One soft mode can dominate that part in a cell.", "known_error": "These weren't checked against measurements, and defect levels in a quenched cell's gap can inflate them. In 99 chalcogenide cells the electronic constant was a median 6% above that of a method in VASP, and the static one 9%.", "electronic_dielectric_constant": 6.39, "static_dielectric_constant": 8.18, "mean_born_charges_e": {"Ge": 2.32, "Se": -0.65}}, "notes_on_the_results": {"remarks": ["One melt gave no relaxation. The relaxation stalled."]}, "run_times": ["r²SCAN+rVV10 relaxation, perturbation theory with a field and Allen–Feldman sums in our DFT code (100 atoms): 1,254 s on 16 vCPUs (AMD EPYC)."]}